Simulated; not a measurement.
{"formula": "Ba4CaCu2O6(CO3)", "space_group": "Amm2", "property": "refractive index and optical absorption", "method": {"name": "r²SCAN by independent particles, moved to HSE06's gap, without excitons, local fields, phonons or spin–orbit coupling", "program": "dft"}, "notes": ["Coordinates of k are in the reciprocal axes of the conventional cell."], "caution": "Some of these results are doubtful; see the notes after them.", "structure": {"cell": {"a": 8.188, "b": 8.032, "c": 8.271}, "sites": [["Ba", "8f", 0.2333, 0.2479, 0], ["Ca", "2a", 0, 0, 0.254], ["Cu", "2a", 0, 0, 0.7512], ["Cu", "2b", 0.5, 0, 0.2672], ["C", "2b", 0.5, 0, 0.7776], ["O", "2a", 0, 0, 0.5295], ["O", "2a", 0, 0, 0.9748], ["O", "2b", 0.5, 0, 0.9342], ["O", "4c", 0.2812, 0, 0.2641], ["O", "4c", 0.3624, 0, 0.702], ["O", "4d", 0, 0.2253, 0.7513]], "relaxed_in": "r²SCAN", "starting_structure": "a calculated one from the Materials Project"}, "values": {"refractive_index_at_long_wavelengths": 1.93, "electronic_permittivity": 3.72, "refractive_index_at_589_nm": 2.0, "refractive_index_at_589_nm_by_polarisation": {"along a": 1.92, "along b": 2.03, "along c": 2.05}, "birefringence_at_long_wavelengths": 0.099, "birefringence_at_589_nm": 0.134, "abbe_number": null, "onset_of_direct_absorption_at_1_per_μm_eV": 2.45, "onset_above_band_gap_eV": 0.34, "onset_of_direct_absorption_at_10_per_μm_eV": 3.95, "direct_absorption_at_589_nm_per_μm": 0, "efficiency_of_an_ideal_solar_cell_0.5_μm_thick_by_direct_absorption_percent": 8.3}, "ground_state": {"method": "r²SCAN", "program": "dft", "energy_above_hull_meV_per_atom": 0, "magnetic_order": "none"}, "notes_on_the_results": {"notes": ["The shift to HSE06's gap, of 1.59 eV, is probably set by d or f levels. It would then be false for the other transitions, and this spectrum far from the real one.", "Every transition is moved up by 1.59 eV, which makes the least direct gap 2.38 eV, as in HSE06. The band gap in HSE06 is 2.11 eV, and without phonons nothing is absorbed between the two.", "The transition across r²SCAN's least direct gap, at the zone-boundary point k = (0.5, 0, 0), is weak: its Kane energy 2|p|²/m is 0.02 eV, as a mean over polarisations (0.00 along a, 0.00 along b and 0.06 along c). The first transition at that point whose mean Kane energy is 1 eV or more lies 1.57 eV higher.", "Some polarisation reaches 1 per μm at 2.39 eV, and at 2.56 eV all of them do, a spread of 0.17 eV. By axis, it is first reached at 2.56 eV along a, 2.47 eV along b and 2.39 eV along c.", "Up to 9 eV, the mean ε₂, smoothed, has peaks of 0.40 at 2.7 eV, 1.9 at 4.2 eV, 3.7 at 6.1 eV and 3.3 at 8.2 eV.", "The mean index rises by 0.0757 from 656 to 486 nm, for an Abbe number of 13.2, which doesn't count, since the crystal absorbs at or near those wavelengths.", "Sunlight (AM1.5G) offers 12.3 mA/cm² above the band gap of 2.11 eV, of which a film 500 nm thick on a mirror, with no reflection at its front, absorbs 5.1 by direct transitions. With only the radiative loss of a perfect absorber with that gap, a film's efficiency would be 8.3%. That is as uncertain as the absorption near the edge.", "The shift exceeds the gap that it corrects, so the strength of the absorption near the edge is uncertain. Local fields, which are strong in a molecule or a molecular ion, would lower the index most along its bonds, and can halve the birefringence, though they hardly changed a carbonate's.", "If this gap lies between the filled and the empty d levels of Cu, HSE06 may overstate it, since in pyrite it sets such levels over 1 eV farther apart than GW does (Zhang and Jiang, 2021, Front. Chem. 9, 747972). The onsets would then be too high, and the index too low.", "The onsets share the error of HSE06's gap. We have no test on such crystals, and in our one test on a compound with trivalent Cu, Ag or Au, the mixed-valent AgO, HSE06's gap was a few tenths of an eV narrower than the measured one, though it often overstates other metals' gaps between d levels.", "In hindsight, the test on AgO probably shows no error of HSE06's.", "The remaining notes are on the crystal's structure and ground state.", "At its size, the gap in r²SCAN is typically 20 to 40% too narrow, by our tests, and can be under half the real one."], "on_the_method": {"known_error": "In our test on pyrite, in which so large a shift was set by d levels, this method put the edge of absorption over 1 eV too high."}}, "run_times": {"this_property": ["HSE06 single point (17 atoms, 64 k-points): 34 s on 16 vCPUs (AMD EPYC).", "r²SCAN single point with independent-particle optics, 2 runs (17 atoms, 108 k-points): 68 s (1 k-point for the optics, 48 empty bands) and 22 min (81 empty bands) on 4 vCPUs (AMD EPYC).", "Together these used 1.7 vCPU-hours."]}}